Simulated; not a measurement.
{"formula": "AgBi2", "space_group": "C2/m", "property": "optical response and colour of a metal", "method": {"name": "r²SCAN+rVV10", "program": "dft", "known_error": "In our tests on 21 metals, its reflectance near 633 nm missed the measured one by 4 percentage points in the median, but by 19 to 28 in copper, TiN and AuAl₂, and in an earlier test by 38 in VN."}, "notes": ["The spectrum is that of independent particles, without local fields or spin–orbit coupling. The free electrons' damping isn't calculated, but taken as 0.1 eV. The transitions between bands are smeared by 0.1 eV, and their lifetimes, which would smooth peaks and dips, are left out.", "A reflectance is a flat surface's at normal incidence, and the colour is that of its mirror reflection in daylight. They and ε are means over polarisations. The film is free-standing and has that mean ε, and the sunlight is AM1.5G. The sphere is far smaller than the wavelength, and a value for a range is a mean over photon energy.", "r²SCAN+rVV10 puts the filled d bands of Ag too high, so any transitions from them begin too low, in a true metal by some tenths of an eV.", "The lowest plasmon is taken as the first energy at which ε₁ rises through zero with an ε₂ under 2, or under 5 if that zero is sharp. The strongest peak of energy loss can lie far higher. Over 8 eV ε₁ often grazes zero, so the plasmon can be many eV wide, and another zero could have counted. Its energy hasn't been tested against measurement."], "values": {"unscreened_plasma_energy_of_free_electrons_eV": 7.91, "least_unscreened_plasma_energy_over_polarisations_eV": 7.14, "polarisation_of_plasmon_and_onset": "in the direction in which the crystal conducts best", "lowest_plasmon_eV": 11.32, "interband_onset_eV": null, "reflectance_percent": {"450 nm": 70, "550 nm": 73, "633 nm": 76, "650 nm": 76}, "permittivity_at_633_nm": {"ε1": -22, "ε2": 20}, "interband_ε2": {"0.5 eV": 33, "0.75 eV": 32, "1 eV": 29, "1.25 eV": 27, "1.5 eV": 27, "2 eV": 17, "3 eV": 5.6, "5 eV": 8.2}, "plasmonic_quality_−ε1/ε2_at_633_nm": 1.1, "colour_CIELAB": {"L*": 89, "a*": 0, "b*": 4, "C*": 4}, "sunlight_absorbed_by_an_opaque_piece_percent": 24, "daylight_through_a_10_nm_film_percent": 23, "width_of_hyperbolic_range_eV": 0.0, "absorption_of_a_small_sphere_in_water_um2_per_um3": {"400 to 700 nm": 17, "700 to 1350 nm": 3.3}, "mean_interband_ε2_from_800_to_2500_nm": 30}, "structure": {"cell": {"a": 4.819, "b": 4.653, "c": 7.5, "beta": 104.14}, "sites": [["Ag", "2a", 0, 0, 0], ["Bi", "4i", 0.4521, 0, 0.7102]], "relaxed_in": "r²SCAN+rVV10", "starting_structure": "a calculated one from the Alexandria database"}, "ground_state": {"method": "r²SCAN+rVV10", "program": "dft", "energy_above_hull_meV_per_atom": 132, "magnetic_order": "none"}, "notes_on_the_results": {"notes": ["The free electrons' plasma energy is 7.91 eV (8.6 at 31° from a, 7.9 along b and 7.1 at 45° from c). The plasmon is given for light polarised in the direction in which the crystal conducts best. With the transitions between bands, the lowest plasmon lies at 11.32 eV, where that polarisation's ε₁ rises through zero and ε₂, with the free electrons' part, is 0.77.", "Up to 8 eV, the mean ε₂ of the transitions between bands has local peaks of 33 at 0.5 eV, 10 at 3.6 eV and 8.8 at 4.7 eV. For light polarised in the direction in which the crystal conducts best, the ε₂ of the transitions between bands is already over 1 at 0.3 eV, the lowest energy that is looked at, so no onset is given. A clear window, in which it stays under 1 just above the plasmon, is looked for only where the plasmon lies under 5 eV.", "At 633 nm, by axis, ε is −29 + 23i at 26° from a, −24 + 20i along b and −12 + 15i at 40° from c. Depending on the polarisation, the reflectance runs from 69 to 81%, a contrast of 12 points.", "Between 0.5 and 5 eV, a small sphere of it in water absorbs with its most prominent peak at 3.08 eV, where its cross-section for each volume is 39 μm² per μm³ and ε is −5.2 + 5.2i for the polarisation that absorbs most. By 5 eV that cross-section has risen further, to 66. The sphere's plasmon needs ε₁ near −3.5 and a small ε₂.", "From 3.08 eV to 3.71 eV, ε₁ is negative for one polarisation and positive for another, and that is the widest of several such stretches. But to count as hyperbolic it has to be larger in size than ε₂ in both, and no such range is 0.05 eV wide. Within that stretch it comes nearest at 3.28 eV, where ε is −9.5 + 5.1i at 38° from a and 3.6 + 8.2i at 52° from c."]}, "run_times": {"this_property": ["r²SCAN+rVV10 single point with independent-particle optics (3 atoms, 768 k-points, 384-point k-mesh for the optics, 50 bands, k·p interpolation between the k-points): 50 s on 4 vCPUs (AMD EPYC)."]}}